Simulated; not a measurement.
{"formula": "MnTiF6", "space_group": "Fm-3m", "property": "dielectric response", "method": {"name": "r²SCAN+U (U = 1.7 eV on Mn and 1.4 eV on Ti) finite displacements for the vibrations and the Born charges, by forces and Berry phases, and HSE06 perturbation theory for the electronic permittivity, at 0 K, in its magnetic order and averaged over that order's domains", "program": "dft", "known_error": "In our tests of this method on magnetic insulators in which HSE06 gave a value, most of them with a U, the electronic permittivity was typically 5% from the measured one (12 crystals, whose mean errors reached 10%), and the static one typically 7% (15, many measured at room temperature, whose mean errors reached 21%)."}, "notes": ["Perturbation theory here doesn't take r²SCAN with spin, so the electronic permittivity is HSE06's, on the same structure.", "The indices and the reflectance, at normal incidence, hold well below the gap and above the vibrations, and the polarisability is by Clausius and Mossotti's relation.", "Tensors have x along a and y in the plane of a and b, and a Born tensor is that of the atom at its site's listed position, with a row for each direction of the field.", "The listed frequencies are harmonic, at Γ and transverse, with each degenerate set given once, and a negative one is imaginary. Stability away from Γ wasn't calculated.", "The remaining notes are on the crystal's structure and ground state.", "In our tests on five chlorides and bromides, the gap in r²SCAN with a U was up to 1.5 eV too narrow. We have tested no fluoride, whose gap may be several eV too narrow.", "r²SCAN+U can choose the wrong magnetic order, or give one to a crystal that really has none."], "caution": "Some of these results are doubtful; see the notes after them.", "values": {"static_permittivity": null, "electronic_permittivity": 2.23, "ionic_permittivity": null, "refractive_index": 1.49, "principal_refractive_indices": [1.494, 1.494, 1.494], "birefringence": 0.0, "reflectance_below_the_gap": 0.039, "electronic_polarisability_Å3_per_formula_unit": 8.74, "static_permittivity_tensor": null, "electronic_permittivity_tensor": [[2.23, 0, 0], [0, 2.23, 0], [0, 0, 2.23]], "born_charges_e": [{"site": "Mn", "mean": 2.72}, {"site": "Ti", "mean": 4.72}, {"site": "F", "mean": -1.24, "tensor": [[-2.53, 0, 0], [0, -0.59, 0], [0, 0, -0.59]]}], "infrared_active_frequencies_cm-1": [180, 330, 548], "permittivity_that_each_adds": null, "other_optical_frequencies_cm-1": [-34, 140, 268, 469, 650], "highest_polar_longitudinal_frequency_cm-1": 713}, "structure": {"cell": {"a": 7.951}, "sites": [["Mn", "4a", 0, 0, 0], ["Ti", "4b", 0.5, 0.5, 0.5], ["F", "24e", 0.2643, 0, 0]], "relaxed_in": "r²SCAN+U (U = 1.7 eV on Mn and 1.4 eV on Ti)", "starting_structure": "a calculated one from the Alexandria database"}, "ground_state": {"method": "r²SCAN+U", "program": "dft", "energy_above_hull_meV_per_atom": 5, "magnetic_order": "antiferromagnetic"}, "notes_on_the_results": {"notes": ["The static permittivity is too unsure to count as a result. A vibration at Γ is imaginary, at 34i cm⁻¹, so in r²SCAN+U the crystal would distort, unless zero-point motion or heat holds it. The ions' response holds only at a minimum. Moving the atoms along the vibration at 34i cm⁻¹ would lower the space group to I4/m, R-3 or C2/m, or further, depending on how its components are combined. As calculated, the static permittivity would be 7.15.", "The lowest optical vibration's kinetic energy is 100% F, and the highest one's 100% F.", "The structure's symmetry forbids piezoelectricity.", "For comparison, the crystal was relaxed again and calculated wholly in PBEsol, with a U of 3.9 eV on Mn. Its volume there is 0.2% larger. Its gap on the k-mesh is then 3.26 eV. That gives a mean electronic permittivity of 2.44 and a static one of 7.94, with the lowest vibration at 18i cm⁻¹. That relaxation, and any run in PBEsol with phonons or Berry phases, count in this record's times, but not in its values.", "The remaining notes are on the crystal's structure and ground state.", "The crystal lies 5 meV per atom above another structure of this formula, one from our own calculations in space group R-3."]}, "run_times": {"this_property": ["r²SCAN+U finite-difference Γ-point phonons with their ground state (16 atoms, 64 k-points, spin-polarised): 2.6 min on 16 vCPUs (Intel Xeon).", "r²SCAN+U single point with Berry-phase polarisation (16 atoms, 5×5×5 k-mesh, spin-polarised): 25 s on 4 vCPUs (Intel Xeon).", "r²SCAN+U single point with Berry-phase polarisation, 6 runs (16 atoms, 5×5×5 k-mesh, spin-polarised): 10 to 28 s each on 16 vCPUs, summing to 1.9 min.", "HSE06 single point (16 atoms, 25 k-points, spin-polarised): 16 s on 16 vCPUs (AMD EPYC).", "HSE06 DFPT permittivity and Born charges with their ground state (16 atoms, 25 k-points, further k-points of its own for the field's response, spin-polarised): 79 s on 32 vCPUs (AMD EPYC).", "PBEsol+U single point, 2 runs (16 atoms, spin-polarised): 9 s (32 k-points) and 26 s (196 k-points) on 4 vCPUs (AMD EPYC).", "PBEsol+U relaxation (16 atoms, 32 k-points, spin-polarised, 5 steps): 19 s on 4 vCPUs (AMD EPYC).", "PBEsol+U single point with band energies, 2 runs (16 atoms, 196 k-points, spin-polarised): 10 s (bands at 31 k-points) and 11 s (bands at 47 k-points) on 16 vCPUs (AMD EPYC).", "PBEsol+U DFPT Γ-point phonons, permittivity and Born charges with their ground state (16 atoms, 32 k-points, further k-points of its own for the field's response, spin-polarised): 62 s on 16 vCPUs (Intel Xeon).", "Together these used 2.4 vCPU-hours."]}}